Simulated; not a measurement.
{"formula": "Mg6PtGa", "space_group": "I4/mmm", "property": "Bader charges", "method": {"name": "r²SCAN, with Bader's analysis of the density", "program": "our DFT code", "known_error": "In our tests on over 100 crystals, our DFT code's and VASP's mean charges of an element differed by 0.01 e in the median, and by about 0.3 e at most, in perchlorates, where our DFT code's match a calculation with all the electrons."}, "notes": ["Sites are numbered by element in the order of the structure's list, and are given only where an element's atoms differ by 0.05 e or more.", "A Bader charge is not an oxidation state: in a salt it's usually smaller, and in an alloy it also counts how the atoms share the space.", "Our own script averages the atoms' charges, and gives any maximum of the density on a bond between two like atoms of a non-metal or metalloid to those atoms.", "Electrons between the atoms, as in an electride, count as an atom's unless the density has a maximum there.", "The values leave out spin–orbit coupling."], "values": {"mean_charges_e": {"Mg": 0.89, "Pt": -3.6, "Ga": -1.75}, "charges_of_unlike_sites_e": {"Mg1": -0.17, "Mg2": 1.42}, "mean_basin_volumes_Å3": {"Mg": 13.0, "Pt": 44.4, "Ga": 31.7}}, "structure": {"cell": {"a": 4.705, "c": 13.943}, "sites": [["Mg", "4e", 0, 0, 0.2446], ["Mg", "8g", 0, 0.5, 0.1073], ["Pt", "2a", 0, 0, 0], ["Ga", "2b", 0, 0, 0.5]], "relaxed_in": "r²SCAN", "starting_structure": "a calculated one from the Alexandria database"}, "ground_state": {"method": "r²SCAN", "program": "our DFT code", "energy_above_hull_meV_per_atom": 99, "magnetic_order": "none"}, "run_times": {"this_property": ["Our DFT code, r²SCAN single point with Bader charges (8 atoms, 576 k-points): 25 s on 4 vCPUs (Intel Xeon)."]}}